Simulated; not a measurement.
{"conductor": "NiSi (MnP type)", "space_group": "Pnma", "grain_boundary": "asymmetric 104° boundary (2 -3 5)/(-1 0 -1)", "guest": "S", "series": ["3.16 guests per nm² at the asymmetric 104° boundary (2 -3 5)/(-1 0 -1) of NiSi (MnP type)"], "method_of_the_energies": "Plane-wave PAW DFT in our DFT code, at 0 K, without vibrations or spin–orbit coupling. The periodic cell has 324 atoms, and two boundaries about 16 Å apart, which an inversion makes alike. r²SCAN relaxed its atoms (to 0.015 eV/Å, on a coarser mesh, and without the program's test for saddles) and its third vector. The energies are single points on a mesh of 16 k-points in the whole zone, in a single layer along the normal, with a Gaussian smearing of 0.15 eV extrapolated to none, and with the search for lower electronic states on. Those in PBEsol and RPBE are on r²SCAN's structures, scaled evenly to each method's own bulk volume. The plane waves fade out smoothly around 540 eV in r²SCAN, 510 eV in PBEsol and 510 eV in RPBE. The segregation energy is the mean cost of moving a guest to the boundary from the perfect crystal, so a negative one favours the boundary. In the perfect crystal the guest is taken as an added atom, and has the lowest of 3 forms that r²SCAN relaxed, in holes that a learned potential proposed. That cell is fixed, and has 144 sites and 74 k-points. Any of the host's formula units that are gained or lost count at the bulk's energy. The clean boundary has the same cutoffs and k-points.", "method_of_the_resistance": "Landauer transmission at zero bias between two semi-infinite perfect crystals, from plane-wave PAW DFT in our DFT code, in r²SCAN, PBEsol and LAK (the meta-GGA of Lebeda, Aschebrock and Kümmel), all on one structure. The junction's potential comes from a slab of 483 atoms, with about 15 Å or more of each crystal, k-points that span 38 Å or more, a Gaussian smearing of 0.1 eV and no search for lower electronic states. Each crystal's potential comes from a bulk run of its own. The plane waves fade out smoothly around 540 eV in r²SCAN, 510 eV in PBEsol and 570 eV in LAK. The conductance per area, G, is averaged over the electrons' energies at 300 K, with the atoms at rest, and is summed over 38 inequivalent k-points in r²SCAN, on a fixed mesh of 12×6. With G₁ and G₂ the perfect crystals' ballistic conductances, the specific resistance is 1/G − (1/G₁ + 1/G₂)/2, a formula that takes the arriving electrons' directions to be randomised. 1 fΩ m² is 10⁻¹⁵ Ω m². The junction is one boundary of the periodic cell, cut midway to the next on each side, and not relaxed again. The program's second, refined self-consistent run was left out.", "structure_found_by": "The clean boundary is the lowest that r²SCAN relaxed after a search on learned potentials. Each of its repeats was given 4 guests. 4 independent searches, and one more from their best, made 5,240 trials on the learned PET-MAD-XS, many with annealing, that varied the guests' places and the host's atoms. The learned PET-MAD ranked the best, and another learned potential annealed the lowest again. r²SCAN relaxed 21 candidates, and this is the lowest that ended soundly, as the relaxation's mesh ranked them. No larger repeat was tried, and the search kept the boundary to a layer about 10 Å thick. The host could rebuild, so the added resistance includes any change of the host's own form, and the segregation energy any gain that the clean boundary's search had missed.", "tests": "For three lone O and C atoms at such boundaries in Ru and Cu, finer meshes at the boundary changed the segregation energy by at most 0.025 eV (2.5%). A finer sum over k-points, with 15 Å of each crystal in place of 11, changed the added resistance by at most 3% of itself. Thicker grains weren't tested with a guest. Without one, grains about 1.7 times as thick changed the resistance by 7% in MoSi2, by 4% in Cu and by under 2% in seven other conductors. On 15 ordered grain boundaries in 11 conductors, 25 Å of each crystal in the slab changed the resistance by at most 0.5%. As a second code, SIESTA with TBtrans repeated 21 of our smaller general boundaries and faults in PBEsol, on the same structures and by the same formula. Of those, 9 had guests, and all were drawn at random. Our DFT code's whole resistance differed from SIESTA's by a median 0.9%, and by at most 19%.", "lab_check": "We found no usable measurement of what a known amount of an impurity adds to a boundary's resistance. On elemental metals' clean boundaries this method missed its lab check, as in earlier studies, since real polycrystals resisted up to several times as much. These energies haven't been compared with measurements.", "geometry": {"chosen": "At random, from the boundaries with unlike planes on the two sides that fit a small periodic cell, are turned by over 15° and lie over 10° from a symmetric one. It stands for a general boundary, but isn't a draw from a real film's.", "lower grain": {"plane": "(2 -3 5)", "along_x": "[1 -1 -1]"}, "upper grain": {"plane": "(-1 0 -1)", "along_x": "[1 -1 -1]"}, "disorientation_deg": 104, "that_smallest_equivalent_rotation's_axis_from_the_boundary's_normal_deg": 90, "largest_strain_of_either_grain_in_the_plane_percent": 0.02, "r²SCAN_lattice_constants_A": [5.111, 3.345, 5.569]}, "doubts": ["Some of these results are doubtful; see the notes after them."], "guests_per_nm2": 3.16, "resistance": {"r²SCAN": {"specific_resistance_fOhm_m2": 2.22, "conductance_per_fOhm_m2": 0.257, "perfect_crystal's_ballistic_conductance_per_fOhm_m2": {"lower grain": 0.578, "upper grain": 0.624}, "percent_of_channels_reflected": {"lower grain": 55.5, "upper grain": 58.8}, "percent_that_must_reflect_for_want_of_a_channel_at_the_same_wavevector_of_this_cell": {"lower grain": 2.0, "upper grain": 9.0}, "change_in_the_resistance_on_every_other_k_point_percent": 1.4}, "PBEsol": {"specific_resistance_fOhm_m2": 2.14, "conductance_per_fOhm_m2": 0.2642, "perfect_crystal's_ballistic_conductance_per_fOhm_m2": {"lower grain": 0.584, "upper grain": 0.632}, "percent_of_channels_reflected": {"lower grain": 54.7, "upper grain": 58.2}, "percent_that_must_reflect_for_want_of_a_channel_at_the_same_wavevector_of_this_cell": {"lower grain": 2.0, "upper grain": 10.0}, "change_in_the_resistance_on_every_other_k_point_percent": 1.5}, "LAK": {"specific_resistance_fOhm_m2": 2.3, "conductance_per_fOhm_m2": 0.251, "perfect_crystal's_ballistic_conductance_per_fOhm_m2": {"lower grain": 0.574, "upper grain": 0.617}, "percent_of_channels_reflected": {"lower grain": 56.3, "upper grain": 59.3}, "percent_that_must_reflect_for_want_of_a_channel_at_the_same_wavevector_of_this_cell": {"lower grain": 2.0, "upper grain": 9.0}, "change_in_the_resistance_on_every_other_k_point_percent": 1.7}}, "its_range_across_methods_as_percent_of_their_mean": 7.5, "resistivity_that_one_such_boundary_across_a_line_every_10_nm_would_add_uOhm_cm": {"r²SCAN": 22.2, "PBEsol": 21.4, "LAK": 23.0}, "the_clean_boundary": {"r²SCAN_energy_J_m2": 0.93, "specific_resistance_fOhm_m2": {"r²SCAN": 1.94, "PBEsol": 1.85, "LAK": 2.01}}, "added_resistance": {"fOhm_m2": {"r²SCAN": 0.29, "PBEsol": 0.29, "LAK": 0.29}, "as_percent_of_the_clean": {"r²SCAN": 14.8, "PBEsol": 15.5, "LAK": 14.6}, "agreement": "Every method has the resistance rise.", "fOhm_m2_on_every_other_k_point": {"r²SCAN": 0.35, "PBEsol": 0.33, "LAK": 0.36}}, "the_boundary": {"about": "In r²SCAN, against the perfect crystal with as many atoms. An atom is disturbed if its dozen or so nearest neighbours lie, as a root mean square, over 0.23 Å from their places on either side, where one of the wrong element counts as missing. Those counts, the distances and the holes are of the host's atoms alone. A guest's neighbours reach to 1.25 times its shortest bond to another element, allowing for the atoms' sizes.", "guests": [{"height_over_the_boundary's_plane_A": -0.8, "neighbours_A": [["Si", 2.27], ["Si", 2.27], ["Ni", 2.28], ["Ni", 2.29]], "Voronoi_volume_A3": 16.0, "Bader_charge_e": -1.13}, {"height_over_the_boundary's_plane_A": 0.7, "neighbours_A": [["Ni", 2.2], ["Ni", 2.21], ["Ni", 2.25], ["Si", 2.31]], "Voronoi_volume_A3": 15.5, "Bader_charge_e": -0.82}, {"height_over_the_boundary's_plane_A": -1.0, "neighbours_A": [["Ni", 2.18], ["Ni", 2.26], ["Si", 2.27], ["Si", 2.28], ["Ni", 2.47]], "Voronoi_volume_A3": 14.2, "Bader_charge_e": -1.12}, {"height_over_the_boundary's_plane_A": 0.5, "neighbours_A": [["Ni", 2.19], ["Ni", 2.26], ["Ni", 2.29], ["Ni", 2.3]], "Voronoi_volume_A3": 16.7, "Bader_charge_e": -0.6}], "the_guest_in_the_bulk": {"sort": "an added atom", "neighbours_A": [["Ni", 2.21], ["Si", 2.22], ["Si", 2.22], ["Ni", 2.26], ["Si", 2.37], ["Si", 2.55]], "Voronoi_volume_A3": 12.5, "Bader_charge_e": -1.38}, "host's_atoms_gained_by_each_repeat": -2, "with_the_guests": {"repeat's_area_A2": 126.4, "excess_volume_A3_per_A2": 0.77, "disturbed_atoms_per_nm2": 51.4, "thickness_of_their_layer_A": 8.0, "change_in_pairs_within_2.52_A_per_nm2": {"Si–Si": 4.0, "Si–Ni": -22.9, "Ni–Ni": 5.5}, "shortest_distances_A": {"Si–Si": {"here": 2.37, "in_the_bulk": 2.65}, "Si–Ni": {"here": 2.17, "in_the_bulk": 2.26}, "Ni–Ni": {"here": 2.45, "in_the_bulk": 2.64}}, "roomiest_hole's_distance_to_its_atoms_A": {"here": 2.76, "in_the_bulk": 1.93}}, "clean": {"repeat's_area_A2": 126.4, "excess_volume_A3_per_A2": 0.2, "disturbed_atoms_per_nm2": 48.3, "thickness_of_their_layer_A": 6.7, "change_in_pairs_within_2.52_A_per_nm2": {"Si–Si": 1.6, "Si–Ni": -14.2, "Ni–Ni": 7.9}, "shortest_distances_A": {"Si–Si": {"here": 2.36, "in_the_bulk": 2.65}, "Si–Ni": {"here": 2.2, "in_the_bulk": 2.26}, "Ni–Ni": {"here": 2.42, "in_the_bulk": 2.64}}, "roomiest_hole's_distance_to_its_atoms_A": {"here": 2.14, "in_the_bulk": 1.93}}}, "structure": {"repeat_in_the_plane_A": [[8.2657, 0.0, 0.0], [-1.4951, 15.2944, 0.0]], "lower_crystal": {"fills_the_heights_below_A": -0.118, "vectors_A": [[8.2657, 0.0, 0.0], [-1.4951, 15.2944, 0.0], [-1.8056, -5.7854, 0.753]], "atoms_A": [["Ni", 3.18, -5.758, -0.972], ["Ni", 5.911, -3.754, -3.254], ["Ni", 7.032, -1.689, -2.041], ["Ni", 4.302, -3.693, 0.242], ["Si", 5.993, -6.127, -2.994], ["Si", 3.89, -3.735, -2.026], ["Si", 4.219, -1.32, -0.018], ["Si", 6.322, -3.712, -0.986]]}, "atoms_between_A": [["Si", 2.715, 13.979, -0.031], ["Si", 4.055, 1.316, 0.031], ["Ni", 6.894, 11.554, 0.209], ["Si", 3.739, 9.501, 0.21], ["Ni", 2.796, 11.613, 0.221], ["Ni", 0.666, 13.206, 0.527], ["Ni", 4.835, 13.264, 0.529], ["Si", 1.208, 0.013, 0.536], ["Si", 0.916, 8.196, 0.732], ["Si", 0.741, 10.832, 0.75], ["Si", 1.949, 3.718, 0.986], ["Ni", 5.092, 5.758, 0.986], ["Ni", 1.003, 5.821, 1.007], ["Si", 6.169, 9.52, 1.252], ["Ni", 7.123, 7.419, 1.266], ["Ni", 3.035, 7.482, 1.292], ["Si", 7.348, 2.397, 1.491], ["Si", 7.212, 5.036, 1.553], ["Ni", 7.438, 0.042, 1.717], ["Ni", 3.263, -0.016, 1.735], ["Si", 6.906, 13.238, 1.743], ["Ni", 1.225, 1.705, 2.029], ["Si", 4.375, 3.732, 2.055], ["Ni", 5.286, 1.626, 2.079], ["Si", 4.054, 11.925, 2.235], ["Si", 3.882, 14.555, 2.274], ["Ni", -0.037, 9.501, 2.459], ["Ni", 4.145, 9.544, 2.467], ["Si", 5.101, 7.436, 2.505], ["Ni", 6.198, 11.22, 2.736], ["Ni", 1.988, 11.168, 2.751], ["Si", 1.054, 13.277, 2.818], ["Si", 2.279, 6.142, 3.01], ["Si", 2.079, 8.785, 3.029], ["Ni", 6.432, 3.671, 3.253], ["Ni", 2.363, 3.78, 3.258], ["Si", 3.232, 1.639, 3.291], ["Si", -0.71, 7.466, 3.537], ["Ni", 0.221, 5.371, 3.546], ["Ni", 4.387, 5.405, 3.569], ["Si", 0.389, 0.364, 3.709], ["Si", 0.305, 3.027, 3.729], ["Ni", 3.105, 13.233, 3.998], ["Si", -0.034, 11.161, 4.015], ["Ni", -0.946, 13.286, 4.029], ["Ni", 5.105, 14.904, 4.219], ["Ni", 1.012, 14.927, 4.388], ["Si", 5.457, 9.833, 4.409], ["Si", 5.56, 1.707, 4.415], ["Si", 5.259, 12.541, 4.457], ["Si", 6.429, 5.37, 4.743], ["Ni", 5.54, 7.487, 4.749], ["Ni", 1.344, 7.424, 4.757], ["Ni", 3.359, 9.111, 4.984], ["Si", 2.374, 11.22, 5.022], ["Ni", -0.707, 9.126, 5.056], ["Si", 3.477, 6.751, 5.287], ["Si", 3.572, 4.102, 5.336], ["Ni", 7.638, 1.806, 5.41], ["Ni", 3.507, 1.709, 5.591], ["Si", 3.095, 14.872, 5.652], ["Ni", 1.446, 3.367, 5.751], ["Si", 0.542, 5.472, 5.861], ["Ni", 5.698, 3.451, 5.874], ["Si", 1.372, 0.9, 5.974], ["Ni", 4.515, 11.109, 6.04], ["Si", 0.247, 13.584, 6.174], ["Ni", 0.424, 11.17, 6.265], ["Si", 1.35, 9.091, 6.271], ["Si", 6.74, 0.034, 6.537], ["Ni", 6.426, 12.679, 6.546], ["Ni", 2.332, 12.867, 6.612], ["Si", 6.596, 10.376, 6.748], ["Si", 6.805, 7.831, 6.886], ["Ni", 2.597, 5.497, 6.984], ["Ni", 6.756, 5.524, 6.99], ["Si", 7.785, 3.396, 7.065], ["Si", 3.86, 9.148, 7.236], ["Ni", 4.703, 7.047, 7.243], ["Ni", 0.668, 7.136, 7.448], ["Ni", -1.116, 14.8, 7.539], ["Si", 4.694, 4.707, 7.61], ["S", 4.262, 12.477, 7.717], ["S", 3.246, 1.842, 7.862], ["Si", 2.199, 3.789, 8.399], ["Ni", 1.839, 9.432, 8.448], ["Ni", 5.833, 9.147, 8.539], ["Si", 2.878, 7.304, 8.579], ["Si", 1.496, 11.778, 8.603], ["Ni", -0.442, 10.695, 8.65], ["Ni", 1.075, 14.013, 8.705], ["Si", 1.35, 1.001, 8.78], ["Si", -0.868, 12.875, 8.814], ["Si", 5.244, 14.162, 8.885], ["Si", 7.678, 5.267, 9.038], ["Si", 3.731, 10.725, 9.08], ["Si", -0.205, 8.475, 9.154], ["S", 6.33, 2.203, 9.252], ["Ni", 0.201, 3.048, 9.301], ["Ni", 5.609, 6.039, 9.335], ["Ni", 4.359, 3.149, 9.368], ["Ni", 1.514, 5.756, 9.376], ["S", 3.08, 14.737, 9.439], ["Ni", 0.858, 10.099, 10.666], ["Ni", 2.298, 13.095, 10.694], ["Si", 5.675, 7.9, 10.719], ["Ni", 6.506, 3.94, 10.729], ["Ni", -0.525, 6.9, 10.731], ["Ni", 3.547, 6.911, 10.743], ["Si", 6.998, 11.029, 10.752], ["Ni", 6.267, 13.246, 10.768], ["Ni", 4.951, 10.075, 10.788], ["Ni", 2.312, 3.92, 10.8], ["Ni", 5.233, 1.017, 10.826], ["Si", 0.165, 14.195, 10.841], ["Si", 4.418, 4.849, 10.923], ["Ni", 1.069, 1.112, 10.945], ["Si", 3.172, 1.88, 11.065], ["Si", 2.871, 9.109, 11.129], ["Si", 4.287, 12.179, 11.419], ["Si", 7.259, 0.066, 11.496], ["Si", 1.526, 6.097, 11.568], ["Si", 0.23, 3.119, 11.632], ["Si", 0.459, 8.437, 12.129], ["Si", 1.876, 11.453, 12.174], ["Si", 3.251, 14.533, 12.24], ["Si", 7.408, 5.339, 12.31], ["Si", 6.122, 2.343, 12.374], ["Si", -0.969, 12.748, 12.792], ["Si", 5.944, 9.675, 12.8], ["Si", 4.556, 6.637, 12.829], ["Si", 3.255, 3.563, 12.949], ["Si", 1.937, 0.502, 12.954], ["Ni", -0.223, 10.599, 12.954], ["Ni", 6.667, 7.519, 12.978], ["Ni", 1.146, 13.64, 12.988], ["Ni", 2.511, 7.613, 13.011], ["Ni", 3.852, 10.534, 13.042], ["Ni", 5.359, 4.461, 13.065], ["Ni", 5.239, 13.659, 13.074], ["Ni", 4.063, 1.373, 13.122], ["Ni", 1.197, 4.482, 13.158], ["Ni", -0.148, 1.417, 13.172], ["Ni", 4.69, 8.446, 14.409], ["Ni", 6.057, 11.472, 14.422], ["Ni", 0.495, 8.469, 14.433], ["Ni", 3.328, 5.385, 14.442], ["Ni", -0.87, 14.501, 14.456], ["Ni", 1.862, 11.509, 14.46], ["Ni", 1.989, 2.273, 14.495], ["Ni", 3.218, 14.51, 14.515], ["Ni", 7.396, 5.388, 14.531], ["Ni", 6.071, 2.296, 14.589], ["Si", 1.262, 6.321, 14.609], ["Si", 3.997, 12.34, 14.63], ["Si", 2.619, 9.346, 14.633], ["Si", -0.08, 3.211, 14.693], ["Si", 6.833, 0.109, 14.693], ["Si", -0.191, 10.597, 15.242], ["Si", 6.716, 7.556, 15.244], ["Si", 1.148, 13.616, 15.28], ["Si", 5.344, 4.455, 15.308], ["Si", 4.001, 1.361, 15.351]], "upper_crystal": {"fills_the_heights_above_A": 15.646, "vectors_A": [[-1.3541, -3.0589, 0.0], [6.9116, -3.0589, 0.0], [-3.16, 1.3985, 3.7652]], "atoms_A": [["Ni", 3.566, 8.911, 16.789], ["Ni", 6.296, 5.874, 16.847], ["Ni", 7.418, 5.377, 14.504], ["Ni", 4.687, 8.415, 14.446], ["Si", 6.378, 7.666, 18.425], ["Si", 4.275, 6.768, 16.006], ["Si", 4.605, 6.622, 12.868], ["Si", 6.708, 7.52, 15.287]]}}, "notes_on_the_results": {"doubts": ["The host has changed its form, which the added resistance includes. With the guests taken out again, r²SCAN relaxes it to 5.12 eV a repeat above the clean form, where it has 2.57 fΩ m² against the clean form's 1.94.", "The segregation energy counts from the guest as an added atom in the bulk. ", "Fewer than two of the independent searches ended on a form that r²SCAN puts within 0.03 J/m² of this one, so a lower one may well exist.", "In r²SCAN, PBEsol and LAK: a crystal's potential in the slab strays from its bulk's by over 0.15 eV somewhere, so the slab may be too short."]}, "run_times": ["search for the boundary's low forms, on the learned potentials PET-MAD-XS and PET-MAD, 5 runs: 7,967 to 8,181 s each on 32 vCPUs (AMD EPYC).", "anneals by molecular dynamics, and relaxations with a learned potential, and not DFT, 3 runs (324 to 332 atoms): 594 to 734 s each on one shared H100.", "r²SCAN relaxation of a form of the boundary, in our DFT code, 21 runs (324 to 332 atoms): 16 to 45 s each on one H100.", "r²SCAN single points of the grains' perfect crystals, in our DFT code (8 atoms): 9 s on one H200.", "r²SCAN relaxation of the clean boundary, in our DFT code (320 atoms): 12 s on one H200.", "relaxations of the guest in the perfect crystal's holes, on the learned potential PET-MAD (145 atoms): 257 s on 32 vCPUs (AMD EPYC).", "r²SCAN relaxation of the guest in the perfect crystal, in our DFT code, 3 runs (145 atoms): 11 to 12 s each on one H100.", "r²SCAN single point of the perfect supercell, in our DFT code, 2 runs (144 atoms): 12 to 39 s each on one H200.", "r²SCAN single point of the guest in the perfect crystal, in our DFT code (145 atoms): 72 s on one H100.", "PBEsol relaxation of the bulk, in our DFT code (8 atoms): 23 s on 16 vCPUs (AMD EPYC).", "PBEsol single point of the guest in the perfect crystal, in our DFT code (145 atoms): 40 s on one H100.", "PBEsol single point of the perfect supercell, in our DFT code (144 atoms): 33 s on one H200.", "RPBE relaxation of the bulk, in our DFT code (8 atoms): 23 s on 16 vCPUs (AMD EPYC).", "RPBE single point of the guest in the perfect crystal, in our DFT code (145 atoms): 48 s on one H100.", "RPBE single point of the perfect supercell, in our DFT code (144 atoms): 41 s on one H200.", "r²SCAN single point of the bicrystal with its guests, in our DFT code (324 atoms): 107 s on one H100.", "r²SCAN single points of the grains' perfect crystals, in our DFT code (8 atoms): 22 s on one H100.", "PBEsol single point of the bicrystal with its guests, in our DFT code (324 atoms): 36 s on one H100.", "PBEsol single points of the grains' perfect crystals, in our DFT code (8 atoms): 15 s on one H100.", "RPBE single point of the bicrystal with its guests, in our DFT code (324 atoms): 58 s on one H100.", "RPBE single points of the grains' perfect crystals, in our DFT code (8 atoms): 19 s on one H100.", "r²SCAN single point of the bicrystal, in our DFT code (320 atoms): 73 s on one H100.", "PBEsol single point of the bicrystal, in our DFT code (320 atoms): 36 s on one H100.", "RPBE single point of the bicrystal, in our DFT code (320 atoms): 36 s on one H100.", "r²SCAN transmission in our DFT code, 3 runs (479 to 483 atoms): 266 to 590 s each on one H100.", "PBEsol transmission in our DFT code, 2 runs (481 to 483 atoms): 293 to 325 s each on one H100.", "LAK transmission in our DFT code, 2 runs (481 to 483 atoms): 511 to 638 s each on one H100.", "r²SCAN relaxation of the boundary with its guests taken out again, in our DFT code (316 atoms): 32 s on one H100."]}